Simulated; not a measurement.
{"formula": "Pd6Ag2Sn", "space_group": "C2/m", "property": "electric field gradients and quadrupole couplings", "method": {"name": "r²SCAN", "program": "our DFT code", "known_error": "In our tests on 74 crystals, 83 quadrupole couplings of various elements lay typically 10% from the measured ones, and within 25% four times in five, though small ones can be far off."}, "notes": ["The gradients are for atoms at rest. Vzz is the tensor's principal value of largest size. A coupling is the size of eQVzz/h, for the isotope's tabulated quadrupole moment Q (Stone, IAEA, INDC(NDS)-0833, 2021). A site's number counts its element's sites in the structure's order.", "Spin–orbit coupling is left out, which can move the gradients at and beside Sn. In our tests it moved some heavy elements' by next to nothing, and Bi's in Bi₂Se₃ by over half."], "caution": "Some of these results are doubtful; see the notes after them.", "values": {"sites": {"Pd1": {"Vzz_1e21_V_per_m2": 3.37, "asymmetry": 0.01, "Vzz_axis": "along its bonds to Pd and Sn", "isotope": "105Pd", "quadrupole_coupling_size_MHz": 53.7, "highest_NQR_line_MHz": 16.1}, "Pd2": {"Vzz_1e21_V_per_m2": -3.62, "asymmetry": 0.31, "Vzz_axis": "at 84° to its shortest bond (to Sn)", "isotope": "105Pd", "quadrupole_coupling_size_MHz": 57.8, "highest_NQR_line_MHz": 17.0}, "Pd3": {"Vzz_1e21_V_per_m2": 1.99, "asymmetry": 0.2, "Vzz_axis": "along its bonds to Ag and Sn", "isotope": "105Pd", "quadrupole_coupling_size_MHz": 31.7, "highest_NQR_line_MHz": 9.44}, "Ag": {"Vzz_1e21_V_per_m2": -1.5, "asymmetry": 0.3}, "Sn": {"Vzz_1e21_V_per_m2": -0.9, "asymmetry": 0.4}}}, "structure": {"cell": {"a": 7.527, "b": 4.661, "c": 8.255, "beta": 96.33}, "sites": [["Pd", "4i", 0.001, 0, 0.673], ["Pd", "4i", 0.3324, 0, 0.8953], ["Pd", "4i", 0.3328, 0, 0.2287], ["Ag", "4i", 0.3329, 0, 0.5602], ["Sn", "2a", 0, 0, 0]], "relaxed_in": "r²SCAN", "starting_structure": "a calculated one from the Alexandria database"}, "ground_state": {"method": "r²SCAN", "program": "our DFT code", "energy_above_hull_meV_per_atom": 30, "magnetic_order": "none"}, "notes_on_the_results": {"notes": ["By Löwdin's projections, Pd1's d orbitals hold 9.46 electrons, and dxy + dx²−y² − (dxz + dyz)/2 − dz² is +0.04, with z along the axis of Vzz; Pd2's d orbitals hold 9.40 electrons, and dxy + dx²−y² − (dxz + dyz)/2 − dz² is −0.04, with z along the axis of Vzz; Pd3's d orbitals hold 9.44 electrons, and dxy + dx²−y² − (dxz + dyz)/2 − dz² is +0.04, with z along the axis of Vzz. These counts move charge from anions to cations, so they compare only between sites with like neighbours, and to about 0.03 electron. A positive imbalance makes Vzz more positive, but uneven p orbitals, which aren't counted, often outweigh it.", "The gradient at Pd1, Pd2 and Pd3 is what is left of large parts that cancel. In our repeats of gradients over 0.3 × 10²¹ V/m² that passed our other checks, our DFT code's and VASP's sizes differed by over a quarter at 3 of 36 sites of Pd and 12 of 55 of Pt.", "At Ag and Sn, a coarser mesh of k-points may change the gradient by up to a quarter, or by 0.04 × 10²¹ V/m² where it is small."]}, "run_times": {"this_property": ["Our DFT code, r²SCAN single point with electric field gradients, 2 runs (9 atoms): 12 s (1,296 k-points) and 76 s (2,888 k-points) on 16 vCPUs.", "Our DFT code, r²SCAN single point (9 atoms, 605 k-points): 9 s on 16 vCPUs (AMD EPYC).", "Together these used 26 vCPU-minutes."]}}